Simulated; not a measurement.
{"material": "amorphous Hf₀.₇Sr₀.₃O₁.₇ on SiGe", "family": "amorphous insulators on silicon, germanium and other cubic channels", "design": {"channel": "SiGe", "host": "Hf", "guest": "Sr", "share": 0.3, "nitrogen": 0}, "what": "one periodic stack of amorphous Hf₀.₇Sr₀.₃O₁.₇ and SiGe(001), with two interfaces", "formula": "Hf30Sr13Ge44O89Si44", "method": "A stack is periodic, with two abrupt interfaces on SiGe(001), and has no native oxide, interlayer, hydrogen or fixed charge. The insulator has just enough extra anions to take the electrons of the faces' cut bonds. The channel is an unstrained, ordered cell of eight atoms, and not a random alloy. The insulator was melted and quenched between the faces by the learned potential PET-MAD, with every mass set to 25 u, under restraints that keep the channel whole, its back bonds free of anions, the anions apart and the film unpolarised. Then r²SCAN relaxed it for up to about eight steps at one k-point, with the channel's inner planes held, and lined up the two sides by the potentials at their atoms. The insulator's edges are medians over 6 cells of the glass alone, which PET-MAD quenched and r²SCAN relaxed. They are from PBE0 with 1/ε∞ of exact exchange, in one snapshot of PET-MAD's zero-point and 300 K vibrations. The channel's edges are HSE06's at r²SCAN's lattice, with the valence edge raised as spin–orbit coupling raises r²SCAN's. The code is our DFT code, but for the channel's lattice and spin–orbit shift and the glass's ε∞, which are VASP's.", "check_against_measurements": {"summary": "This method failed its check, against internal photoemission from one group on 12 channels and photoemission from seven groups on silicon. Between channels, a change in the insulator's conduction edge over the channel's valence edge was 0.68 eV off (root mean square), where 0.5 was allowed and predicting no change gives 0.70. A change of insulator was 0.69 eV off for electrons, against 0.64, and 0.87 for holes, against 0.92. Without silica, both were about twice as far off as predicting no change. Against internal photoemission, the conduction edges of insulators other than silica lay 0.5 eV too low on silicon, on average, and 0.5 eV too high on germanium. Barriers for holes were 0.7 eV too high on average, and Al₂O₃'s and HfO₂'s on silicon 0.9 to 2.3 eV too high. Nine of the alloy channels weren't compared, SiGe among them. The channel's gap, which the barrier for electrons subtracts, is unchecked, as are the density, the permittivity and the bonds.", "properties": {}}, "caveats": ["The potential feels no long-range field, and it sets where the ions near the interface end up, and so the interface's dipole. Melting eight pairs again in r²SCAN moved their mean barriers by up to 0.7 eV, and the standard errors leave that out.", "A stack has a gap if r²SCAN gives it over 0.3 eV at its one k-point. The others are averaged in, and the mean is unsound if they are the majority.", "By our own rule, a cell is partly crystallised if its cations' strongest Bragg peak is over half a perfect crystal's. Glassy ones have 0.15 to 0.4 of it, and some lie between.", "The hybrid's gaps of these glasses can miss those of real films by about 2 eV either way. Silica's is 9.9 eV against a measured 8.9 (Afanas'ev and Stesmans, 2000)."], "this_stack": {"electron_barrier_ev": 3.092, "hole_barrier_ev": 2.097, "r2scan_gap_at_one_k_point_ev": 0.495}, "mean_of_all_stacks": {"electron_barrier_ev": 2.19, "hole_barrier_ev": 2.999, "percent_with_a_gap": 90.0}, "partly_crystallised": false, "strongest_bragg_peak_of_the_cations": 0.254, "mean_atom_of_the_channel_faces": {"bonds_to_insulator_anions": 1.875, "bonds_to_insulator_cations": 0.0, "bonds_along_the_face": 0.0, "share_with_under_four_bonds": 0.125}, "largest_force_left_ev_angstrom": 0.074, "quench_ps": 13.8, "structure_from_learned_potential": {"lattice_angstrom": [[11.106, 0.0, 0.0], [0.0, 11.106, 0.0], [0.0, 0.0, 32.613]], "sites_fractional": [["Si", 0.9846, 0.9764, 0.4352], ["Ge", 0.2727, 0.2774, 0.4252], ["Si", 0.0113, 0.5167, 0.4217], ["Ge", 0.2179, 0.7223, 0.4307], ["Si", 0.5314, 0.0207, 0.4277], ["Ge", 0.734, 0.2539, 0.4314], ["Si", 0.4787, 0.4905, 0.4261], ["Ge", 0.7608, 0.767, 0.4368], ["Si", 0.1256, 0.3816, 0.3814], ["Ge", 0.3847, 0.1241, 0.3853], ["Si", 0.1142, 0.8737, 0.387], ["Ge", 0.3724, 0.6285, 0.3838], ["Si", 0.6188, 0.3826, 0.384], ["Ge", 0.8853, 0.1286, 0.3904], ["Si", 0.6318, 0.8756, 0.3855], ["Ge", 0.8726, 0.6392, 0.3848], ["Si", 0.0034, 0.2491, 0.3426], ["Ge", 0.2464, 0.9999, 0.3441], ["Si", 0.0029, 0.7518, 0.3409], ["Ge", 0.25, 0.5042, 0.3395], ["Si", 0.5044, 0.2506, 0.3411], ["Ge", 0.7531, 0.0066, 0.3432], ["Si", 0.5044, 0.7531, 0.3427], ["Ge", 0.7491, 0.5054, 0.3424], ["Si", 0.1223, 0.125, 0.298], ["Ge", 0.3778, 0.375, 0.298], ["Si", 0.1223, 0.625, 0.298], ["Ge", 0.3778, 0.875, 0.298], ["Si", 0.6223, 0.125, 0.298], ["Ge", 0.8778, 0.375, 0.298], ["Si", 0.6223, 0.625, 0.298], ["Ge", 0.8778, 0.875, 0.298], ["Si", 0.0027, 0.0, 0.2554], ["Ge", 0.2472, 0.25, 0.2554], ["Si", 0.0027, 0.5, 0.2554], ["Ge", 0.2472, 0.75, 0.2554], ["Si", 0.5027, 0.0, 0.2554], ["Ge", 0.7472, 0.25, 0.2554], ["Si", 0.5027, 0.5, 0.2554], ["Ge", 0.7472, 0.75, 0.2554], ["Si", 0.1223, 0.375, 0.2128], ["Ge", 0.3778, 0.125, 0.2128], ["Si", 0.1223, 0.875, 0.2128], ["Ge", 0.3778, 0.625, 0.2128], ["Si", 0.6223, 0.375, 0.2128], ["Ge", 0.8778, 0.125, 0.2128], ["Si", 0.6223, 0.875, 0.2128], ["Ge", 0.8778, 0.625, 0.2128], ["Si", 0.0027, 0.25, 0.1703], ["Ge", 0.2472, 0.0, 0.1703], ["Si", 0.0027, 0.75, 0.1703], ["Ge", 0.2472, 0.5, 0.1703], ["Si", 0.5027, 0.25, 0.1703], ["Ge", 0.7472, 0.0, 0.1703], ["Si", 0.5027, 0.75, 0.1703], ["Ge", 0.7472, 0.5, 0.1703], ["Si", 0.1223, 0.125, 0.1277], ["Ge", 0.3778, 0.375, 0.1277], ["Si", 0.1223, 0.625, 0.1277], ["Ge", 0.3778, 0.875, 0.1277], ["Si", 0.6223, 0.125, 0.1277], ["Ge", 0.8778, 0.375, 0.1277], ["Si", 0.6223, 0.625, 0.1277], ["Ge", 0.8778, 0.875, 0.1277], ["Si", 0.0009, 0.9995, 0.0852], ["Ge", 0.2471, 0.2496, 0.0826], ["Si", 0.002, 0.497, 0.0852], ["Ge", 0.2478, 0.7516, 0.0858], ["Si", 0.4975, 0.0031, 0.0854], ["Ge", 0.7528, 0.2464, 0.0848], ["Si", 0.5058, 0.4952, 0.0861], ["Ge", 0.7579, 0.7428, 0.0849], ["Si", 0.1086, 0.3682, 0.041], ["Ge", 0.3796, 0.1264, 0.0385], ["Si", 0.116, 0.8707, 0.0436], ["Ge", 0.384, 0.6265, 0.0471], ["Si", 0.629, 0.3727, 0.0437], ["Ge", 0.8861, 0.1261, 0.0407], ["Si", 0.6221, 0.8707, 0.0493], ["Ge", 0.8872, 0.6159, 0.0391], ["Si", 0.0187, 0.2243, 0.9913], ["Ge", 0.2274, 0.0065, 0.0002], ["Si", 0.0364, 0.7224, 0.9969], ["Ge", 0.2388, 0.5114, 0.0086], ["Si", 0.5342, 0.2299, 0.9991], ["Ge", 0.7316, 0.0058, 0.0065], ["Si", 0.5336, 0.7263, 0.0065], ["Ge", 0.7425, 0.5027, 0.9958], ["O", 0.6683, 0.8291, 0.7218], ["O", 0.9931, 0.6687, 0.5945], ["O", 0.2747, 0.2098, 0.8129], ["Sr", 0.5632, 0.4221, 0.7568], ["O", 0.8779, 0.3208, 0.7222], ["Sr", 0.7796, 0.1943, 0.7996], ["O", 0.9868, 0.4925, 0.6837], ["O", 0.431, 0.8131, 0.8879], ["Sr", 0.1366, 0.6455, 0.5375], ["O", 0.1473, 0.6778, 0.814], ["Hf", 0.5417, 0.1142, 0.7292], ["O", 0.3851, 0.2621, 0.6262], ["O", 0.6879, 0.5252, 0.7076], ["O", 0.9898, 0.5467, 0.7713], ["O", 0.87, 0.3202, 0.864], ["O", 0.2679, 0.7493, 0.4801], ["O", 0.1255, 0.1262, 0.9842], ["Sr", 0.5711, 0.973, 0.9098], ["O", 0.1399, 0.1761, 0.7246], ["Hf", 0.3326, 0.8845, 0.6674], ["Sr", 0.5615, 0.1536, 0.5148], ["Sr", 0.4674, 0.6216, 0.8455], ["Hf", 0.4651, 0.1875, 0.8376], ["Hf", 0.7828, 0.2065, 0.6764], ["O", 0.7858, 0.4319, 0.7873], ["O", 0.5585, 0.2209, 0.7854], ["O", 0.2959, 0.7023, 0.6521], ["O", 0.1891, 0.9759, 0.8061], ["Hf", 0.1217, 0.1331, 0.7873], ["Hf", 0.8297, 0.9205, 0.7287], ["O", 0.5088, 0.4736, 0.6059], ["O", 0.4794, 0.6214, 0.7558], ["O", 0.1656, 0.3341, 0.6503], ["O", 0.9761, 0.215, 0.5277], ["O", 0.5285, 0.6455, 0.6623], ["Sr", 0.7084, 0.3271, 0.9148], ["O", 0.9635, 0.8148, 0.8673], ["O", 0.2368, 0.245, 0.5627], ["O", 0.4627, 0.3295, 0.5372], ["O", 0.2231, 0.227, 0.4726], ["O", 0.9897, 0.1369, 0.8288], ["Hf", 0.4224, 0.4286, 0.9232], ["O", 0.216, 0.019, 0.5509], ["O", 0.8666, 0.8475, 0.7838], ["O", 0.7557, 0.9324, 0.9598], ["O", 0.1561, 0.6408, 0.983], ["O", 0.0864, 0.4887, 0.8658], ["Sr", 0.478, 0.7667, 0.4926], ["Hf", 0.1332, 0.1428, 0.516], ["O", 0.4054, 0.0355, 0.8607], ["O", 0.8098, 0.476, 0.5459], ["Sr", 0.0987, 0.8203, 0.7639], ["O", 0.1687, 0.8824, 0.6961], ["O", 0.7108, 0.0851, 0.6398], ["Sr", 0.0558, 0.7048, 0.663], ["O", 0.4084, 0.8087, 0.7161], ["O", 0.2366, 0.04, 0.6447], ["O", 0.9296, 0.9213, 0.6786], ["Hf", 0.8607, 0.5096, 0.7286], ["O", 0.3917, 0.3287, 0.8725], ["O", 0.6226, 0.1323, 0.4397], ["Sr", 0.7905, 0.6991, 0.573], ["Hf", 0.3051, 0.8958, 0.8454], ["O", 0.9768, 0.7732, 0.9555], ["Hf", 0.3546, 0.3816, 0.5787], ["O", 0.4331, 0.4482, 0.6906], ["O", 0.0538, 0.4542, 0.5363], ["O", 0.478, 0.7884, 0.9669], ["O", 0.3141, 0.5633, 0.5744], ["O", 0.8767, 0.8858, 0.4474], ["O", 0.9686, 0.1793, 0.6658], ["Hf", 0.0764, 0.6713, 0.8662], ["O", 0.0821, 0.3486, 0.8014], ["O", 0.4889, 0.9743, 0.4718], ["O", 0.2143, 0.6451, 0.7312], ["Hf", 0.5268, 0.8059, 0.7657], ["Sr", 0.6074, 0.4799, 0.5267], ["Hf", 0.8871, 0.8894, 0.9177], ["Hf", 0.8015, 0.7681, 0.8326], ["O", 0.8875, 0.6115, 0.8486], ["O", 0.9498, 0.2698, 0.9511], ["O", 0.1992, 0.7947, 0.8872], ["O", 0.1544, 0.2521, 0.8921], ["O", 0.6931, 0.827, 0.6288], ["O", 0.619, 0.2759, 0.6982], ["Sr", 0.9441, 0.4537, 0.6068], ["Hf", 0.3129, 0.1031, 0.593], ["O", 0.3843, 0.3868, 0.4413], ["O", 0.4884, 0.0051, 0.6764], ["O", 0.6304, 0.6239, 0.997], ["O", 0.2066, 0.4012, 0.7267], ["O", 0.4895, 0.0625, 0.5802], ["O", 0.6258, 0.1182, 0.9866], ["Hf", 0.3787, 0.6265, 0.7048], ["O", 0.7428, 0.8693, 0.8796], ["O", 0.1046, 0.6083, 0.4455], ["O", 0.7598, 0.3408, 0.637], ["O", 0.7407, 0.576, 0.6316], ["Hf", 0.918, 0.3781, 0.5108], ["O", 0.3855, 0.1902, 0.7217], ["Hf", 0.3269, 0.7589, 0.9315], ["O", 0.2679, 0.9184, 0.9586], ["Hf", 0.5822, 0.973, 0.6256], ["O", 0.9543, 0.0456, 0.9143], ["O", 0.3358, 0.5868, 0.9116], ["O", 0.615, 0.1741, 0.8694], ["Hf", 0.1738, 0.5211, 0.7721], ["O", 0.9987, 0.0176, 0.7468], ["O", 0.5244, 0.9855, 0.7707], ["Hf", 0.4445, 0.6602, 0.6045], ["Hf", 0.6219, 0.4438, 0.6539], ["O", 0.386, 0.7965, 0.8064], ["O", 0.638, 0.7332, 0.8111], ["O", 0.3206, 0.4233, 0.9754], ["Hf", 0.9921, 0.1995, 0.8882], ["O", 0.7369, 0.2981, 0.4837], ["O", 0.5724, 0.4904, 0.9034], ["O", 0.5134, 0.2919, 0.9553], ["O", 0.0593, 0.0256, 0.4732], ["Hf", 0.3213, 0.3081, 0.6835], ["Hf", 0.7036, 0.7042, 0.6745], ["Hf", 0.2183, 0.3548, 0.8465], ["O", 0.9362, 0.432, 0.4521], ["O", 0.5534, 0.6868, 0.5572], ["Hf", 0.0703, 0.0356, 0.6879], ["O", 0.3057, 0.4821, 0.8118], ["Hf", 0.9296, 0.4502, 0.8245], ["Hf", 0.0538, 0.3243, 0.6971], ["O", 0.5345, 0.5668, 0.4629], ["O", 0.4317, 0.8503, 0.615], ["O", 0.7428, 0.0818, 0.7296], ["O", 0.8621, 0.6933, 0.7071]]}, "structure_after_r2scan": {"lattice_angstrom": [[11.106, 0.0, 0.0], [0.0, 11.106, 0.0], [0.0, 0.0, 32.613]], "sites_fractional": [["Si", 0.9868, 0.9785, 0.4323], ["Ge", 0.2704, 0.2785, 0.4243], ["Si", 0.0102, 0.5149, 0.4193], ["Ge", 0.2165, 0.7234, 0.4288], ["Si", 0.5313, 0.0187, 0.4259], ["Ge", 0.7324, 0.2522, 0.4291], ["Si", 0.4785, 0.4916, 0.4254], ["Ge", 0.7638, 0.7676, 0.4395], ["Si", 0.1257, 0.3796, 0.3796], ["Ge", 0.3812, 0.1236, 0.3845], ["Si", 0.1155, 0.874, 0.3848], ["Ge", 0.373, 0.6304, 0.3823], ["Si", 0.6189, 0.3834, 0.3827], ["Ge", 0.8839, 0.1292, 0.3884], ["Si", 0.6328, 0.8719, 0.3842], ["Ge", 0.8674, 0.6401, 0.3838], ["Si", 0.0028, 0.2487, 0.3415], ["Ge", 0.2466, 0.9989, 0.3428], ["Si", 0.0011, 0.75, 0.3409], ["Ge", 0.2502, 0.5038, 0.3392], ["Si", 0.5034, 0.2501, 0.3414], ["Ge", 0.7519, 0.005, 0.343], ["Si", 0.5049, 0.7539, 0.3418], ["Ge", 0.7489, 0.5044, 0.3413], ["Si", 0.1223, 0.125, 0.298], ["Ge", 0.3778, 0.375, 0.298], ["Si", 0.1223, 0.625, 0.298], ["Ge", 0.3778, 0.875, 0.298], ["Si", 0.6223, 0.125, 0.298], ["Ge", 0.8778, 0.375, 0.298], ["Si", 0.6223, 0.625, 0.298], ["Ge", 0.8778, 0.875, 0.298], ["Si", 0.0027, 0.0, 0.2554], ["Ge", 0.2472, 0.25, 0.2554], ["Si", 0.0027, 0.5, 0.2554], ["Ge", 0.2472, 0.75, 0.2554], ["Si", 0.5027, 0.0, 0.2554], ["Ge", 0.7472, 0.25, 0.2554], ["Si", 0.5027, 0.5, 0.2554], ["Ge", 0.7472, 0.75, 0.2554], ["Si", 0.1223, 0.375, 0.2128], ["Ge", 0.3778, 0.125, 0.2128], ["Si", 0.1223, 0.875, 0.2128], ["Ge", 0.3778, 0.625, 0.2128], ["Si", 0.6223, 0.375, 0.2128], ["Ge", 0.8778, 0.125, 0.2128], ["Si", 0.6223, 0.875, 0.2128], ["Ge", 0.8778, 0.625, 0.2128], ["Si", 0.0027, 0.25, 0.1703], ["Ge", 0.2472, 0.0, 0.1703], ["Si", 0.0027, 0.75, 0.1703], ["Ge", 0.2472, 0.5, 0.1703], ["Si", 0.5027, 0.25, 0.1703], ["Ge", 0.7472, 0.0, 0.1703], ["Si", 0.5027, 0.75, 0.1703], ["Ge", 0.7472, 0.5, 0.1703], ["Si", 0.1223, 0.125, 0.1277], ["Ge", 0.3778, 0.375, 0.1277], ["Si", 0.1223, 0.625, 0.1277], ["Ge", 0.3778, 0.875, 0.1277], ["Si", 0.6223, 0.125, 0.1277], ["Ge", 0.8778, 0.375, 0.1277], ["Si", 0.6223, 0.625, 0.1277], ["Ge", 0.8778, 0.875, 0.1277], ["Si", 0.9994, 0.0001, 0.0847], ["Ge", 0.2464, 0.2501, 0.0819], ["Si", 0.0037, 0.4943, 0.0851], ["Ge", 0.2475, 0.7528, 0.0861], ["Si", 0.4965, 0.003, 0.0852], ["Ge", 0.7528, 0.2451, 0.0842], ["Si", 0.5007, 0.4998, 0.0861], ["Ge", 0.7519, 0.7486, 0.0852], ["Si", 0.1086, 0.3677, 0.0388], ["Ge", 0.3758, 0.1217, 0.0373], ["Si", 0.1194, 0.8736, 0.0433], ["Ge", 0.3801, 0.6289, 0.0453], ["Si", 0.6135, 0.3625, 0.044], ["Ge", 0.8839, 0.1237, 0.0385], ["Si", 0.6178, 0.8724, 0.0468], ["Ge", 0.8994, 0.631, 0.041], ["Si", 0.0173, 0.2227, 0.9899], ["Ge", 0.2248, 0.0038, 0.9971], ["Si", 0.043, 0.7332, 0.995], ["Ge", 0.2373, 0.5122, 0.0069], ["Si", 0.5251, 0.2226, 0.9963], ["Ge", 0.7293, 0.0038, 0.0039], ["Si", 0.5267, 0.7297, 0.0043], ["Ge", 0.7268, 0.5244, 0.0168], ["O", 0.6685, 0.823, 0.7187], ["O", 0.9945, 0.6624, 0.5907], ["O", 0.2712, 0.2032, 0.8089], ["Sr", 0.5667, 0.4179, 0.7534], ["O", 0.8765, 0.3188, 0.715], ["Sr", 0.7672, 0.1798, 0.8013], ["O", 0.9887, 0.4891, 0.6789], ["O", 0.4235, 0.807, 0.8845], ["Sr", 0.1374, 0.642, 0.5356], ["O", 0.1427, 0.6736, 0.8098], ["Hf", 0.5408, 0.1114, 0.7247], ["O", 0.3858, 0.2577, 0.6223], ["O", 0.6881, 0.5214, 0.7035], ["O", 0.9877, 0.5377, 0.7673], ["O", 0.8638, 0.3167, 0.8625], ["O", 0.2655, 0.7503, 0.4778], ["O", 0.1232, 0.1242, 0.9813], ["Sr", 0.5625, 0.9653, 0.9054], ["O", 0.1364, 0.1708, 0.7208], ["Hf", 0.3324, 0.8813, 0.6644], ["Sr", 0.5688, 0.1514, 0.5143], ["Sr", 0.4587, 0.6181, 0.8402], ["Hf", 0.4573, 0.1815, 0.8325], ["Hf", 0.7822, 0.2016, 0.6712], ["O", 0.784, 0.418, 0.7829], ["O", 0.5519, 0.217, 0.7811], ["O", 0.2968, 0.6982, 0.6485], ["O", 0.1824, 0.971, 0.8028], ["Hf", 0.1141, 0.1282, 0.784], ["Hf", 0.8282, 0.9187, 0.7255], ["O", 0.509, 0.4706, 0.6019], ["O", 0.4793, 0.6167, 0.7529], ["O", 0.1655, 0.3302, 0.6454], ["O", 0.9724, 0.2119, 0.5269], ["O", 0.5285, 0.6413, 0.6589], ["Sr", 0.7003, 0.3056, 0.9131], ["O", 0.9563, 0.8057, 0.8667], ["O", 0.2379, 0.2416, 0.5591], ["O", 0.4638, 0.3264, 0.5331], ["O", 0.2196, 0.2302, 0.4713], ["O", 0.9848, 0.1329, 0.8269], ["Hf", 0.4178, 0.422, 0.92], ["O", 0.2114, 0.0159, 0.5487], ["O", 0.8614, 0.845, 0.7813], ["O", 0.7453, 0.931, 0.9566], ["O", 0.1558, 0.645, 0.9803], ["O", 0.0827, 0.4815, 0.8609], ["Sr", 0.4737, 0.7674, 0.4929], ["Hf", 0.1318, 0.1442, 0.5155], ["O", 0.3998, 0.0289, 0.8558], ["O", 0.8129, 0.4762, 0.5418], ["Sr", 0.0947, 0.8152, 0.7597], ["O", 0.1685, 0.8789, 0.6929], ["O", 0.7119, 0.0815, 0.6332], ["Sr", 0.0584, 0.6994, 0.6593], ["O", 0.41, 0.8045, 0.7126], ["O", 0.2349, 0.0368, 0.6414], ["O", 0.9277, 0.9172, 0.6753], ["Hf", 0.8623, 0.5048, 0.7235], ["O", 0.3912, 0.3255, 0.8674], ["O", 0.623, 0.1305, 0.4352], ["Sr", 0.792, 0.6993, 0.5712], ["Hf", 0.2982, 0.8898, 0.8416], ["O", 0.9714, 0.7816, 0.9561], ["Hf", 0.3565, 0.3781, 0.5752], ["O", 0.4325, 0.4445, 0.6866], ["O", 0.0581, 0.4496, 0.531], ["O", 0.4719, 0.7837, 0.9634], ["O", 0.3154, 0.5599, 0.5706], ["O", 0.8786, 0.8877, 0.444], ["O", 0.9684, 0.1734, 0.6605], ["Hf", 0.0703, 0.663, 0.8615], ["O", 0.0787, 0.3394, 0.7973], ["O", 0.492, 0.973, 0.4703], ["O", 0.2135, 0.6388, 0.7271], ["Hf", 0.527, 0.8034, 0.7623], ["Sr", 0.6076, 0.481, 0.5269], ["Hf", 0.8791, 0.8883, 0.915], ["Hf", 0.7976, 0.765, 0.8297], ["O", 0.8846, 0.6055, 0.8421], ["O", 0.9471, 0.269, 0.9498], ["O", 0.193, 0.7863, 0.8837], ["O", 0.1523, 0.2491, 0.8889], ["O", 0.691, 0.8223, 0.6258], ["O", 0.618, 0.2719, 0.6934], ["Sr", 0.9433, 0.4491, 0.6035], ["Hf", 0.3129, 0.0989, 0.5901], ["O", 0.3822, 0.3884, 0.4382], ["O", 0.4895, 0.0007, 0.6725], ["O", 0.63, 0.6282, 0.9931], ["O", 0.2047, 0.3948, 0.7224], ["O", 0.4887, 0.058, 0.5761], ["O", 0.631, 0.1244, 0.985], ["Hf", 0.3797, 0.6228, 0.7019], ["O", 0.7372, 0.8695, 0.876], ["O", 0.1036, 0.6088, 0.4411], ["O", 0.7573, 0.3355, 0.6315], ["O", 0.7409, 0.572, 0.6278], ["Hf", 0.9186, 0.3752, 0.508], ["O", 0.3835, 0.1839, 0.7165], ["Hf", 0.3193, 0.7519, 0.9278], ["O", 0.2607, 0.914, 0.9553], ["Hf", 0.5821, 0.9687, 0.6218], ["O", 0.9411, 0.0463, 0.911], ["O", 0.333, 0.5803, 0.9075], ["O", 0.6117, 0.1665, 0.8638], ["Hf", 0.1703, 0.5147, 0.7674], ["O", 0.9945, 0.014, 0.7436], ["O", 0.5278, 0.9826, 0.7669], ["Hf", 0.4432, 0.6577, 0.6022], ["Hf", 0.6215, 0.4388, 0.6505], ["O", 0.3825, 0.7953, 0.8022], ["O", 0.6343, 0.7292, 0.8086], ["O", 0.3228, 0.4275, 0.9737], ["Hf", 0.9886, 0.199, 0.8858], ["O", 0.7391, 0.2928, 0.4809], ["O", 0.5734, 0.4771, 0.9052], ["O", 0.4977, 0.2766, 0.9518], ["O", 0.061, 0.0299, 0.4697], ["Hf", 0.3206, 0.3049, 0.6796], ["Hf", 0.7034, 0.6991, 0.6715], ["Hf", 0.2156, 0.3488, 0.8422], ["O", 0.9337, 0.4301, 0.4489], ["O", 0.554, 0.6864, 0.555], ["Hf", 0.0688, 0.0311, 0.6841], ["O", 0.3009, 0.4775, 0.8076], ["Hf", 0.9244, 0.4408, 0.82], ["Hf", 0.0529, 0.3182, 0.692], ["O", 0.5337, 0.5675, 0.4621], ["O", 0.4288, 0.8481, 0.6112], ["O", 0.7405, 0.0788, 0.7243], ["O", 0.8637, 0.6872, 0.7032]]}, "definitions": "The barrier for holes is the channel's valence edge less the insulator's, and that for electrons is the insulator's conduction edge less the channel's. By our own rule, the glass's valence edge passes over one filled level for every 20 anions, which in oxides usually puts it 0.2 to 0.7 eV under the highest, and with nitrogen can put it further. Its conduction edge passes over up to as many empty levels that are spread over fewer than ten atoms.", "run_times": ["r²SCAN and HSE06 on the channel's crystal in our DFT code (8 atoms): 40 s on 16 vCPUs (AMD EPYC).", "melt, quench and vibrations of the glass with PET-MAD, 6 runs (100 atoms): 2,120 to 2,501 s each on 4 vCPUs (AMD EPYC).", "r²SCAN relaxation of the glass in our DFT code, 6 runs (100 atoms): 233 to 700 s each on 16 vCPUs (AMD EPYC, Intel Xeon).", "levels of the glass in our DFT code, once with HSE06 and twice with dielectric-dependent PBE0, 6 runs (100 atoms): 541 to 2,048 s each on 16 vCPUs (AMD EPYC, Intel Xeon).", "melt and quench of the insulator on the channel with PET-MAD, 10 runs (220 atoms): 508 to 1,295 s each on 16 vCPUs (AMD EPYC, Intel Xeon).", "r²SCAN relaxation of the stack in our DFT code, 10 runs (220 atoms): 274 to 540 s each on 16 vCPUs (AMD EPYC, Intel Xeon)."]}